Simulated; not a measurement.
{"formula": "TlAg2SnCl8", "space_group": "P-1", "property": "orbital make-up of the electronic states", "method": {"name": "r²SCAN+rVV10, with Löwdin's projections of the states", "program": "our DFT code", "known_error": "In our tests on 61 crystals, our DFT code and VASP agreed within 0.05 eV on a centre and 1 point on a share nine times in ten, but another choice of orbitals often changes a share by 10 to 60% of itself, and typically moves a centre by 0.1 eV, or by 0.3 for an early metal's d and 0.7 for a metal's p."}, "notes": ["Our DFT code projects the states on free atoms' orbitals, made orthogonal by Löwdin's method, and our own script averages over energy, so counts and shares are approximate.", "A shell's centre is the mean energy of the middle 80% of its filled states, over all its element's atoms, and its marks are the means around their 10% and 90% points. Its count includes its share of the bonds, so a formally empty shell has one too.", "Energies are from the Fermi level, and states are counted down to −12 eV, or −17 for Tl 6s, Tl 6p, Sn 5s, Sn 5p and Cl 3p. A shell may have gaps between its marks, so its centre is a mean and needn't be a level. Weight in a distant band can pull a mark far out, and the centre too.", "Densities of states are of both spins, and are converged to about 5%, except beside narrow peaks and in dips. Those at the Fermi level are averaged over about 0.1 eV, so beside a steep edge they take in its tail.", "The rest of the states lies in shells that aren't named, such as most elements' outer s, or in no orbital, as between the atoms. Most metals' empty p shells aren't projected on, so their neighbours' counts and shares take in part of that weight.", "These states are calculated without spin–orbit coupling, which would split Sn 5p and Tl 6p."], "caution": "The crystal's structure or ground state is in some doubt; see the notes after the results.", "values": {"filled_shells": {"Tl 6s": {"electrons_per_atom": 1.6, "centre_eV": -4.35, "lower_mark_eV": -7.0, "upper_mark_eV": -0.2}, "Tl 6p": {"electrons_per_atom": 1.0, "centre_eV": null, "lower_mark_eV": null, "upper_mark_eV": -2.3}, "Ag 4d": {"electrons_per_atom": 9.8, "centre_eV": -2.5, "lower_mark_eV": -4.1, "upper_mark_eV": -1.2}, "Sn 5s": {"electrons_per_atom": 1.1, "centre_eV": -9.33, "lower_mark_eV": -16.3, "upper_mark_eV": -6.7}, "Sn 5p": {"electrons_per_atom": 1.7, "centre_eV": null, "lower_mark_eV": null, "upper_mark_eV": -4.0}, "Cl 3p": {"electrons_per_atom": 5.4, "centre_eV": -3.18, "lower_mark_eV": -5.2, "upper_mark_eV": -1.5}}, "states_at_the_fermi_level_per_eV_per_atom": 0.2, "mean_states_per_eV_per_atom_in_ranges_from_the_fermi_level": {"−1.5 to 0 eV": 0.43, "−0.3 to 0 eV": 0.22, "0 to 0.3 eV": 0.24, "0 to 1.5 eV": 0.065}, "shares_at_the_fermi_level_percent": {"Cl 3p": 51, "Tl 6s": 31, "Ag 4d": 12, "Tl 6p": 1, "the rest": 5}, "states_at_the_fermi_level_per_eV_per_atom_of_its_element": {"Tl 6s": 0.75, "Tl 6p": 0.013, "Ag 4d": 0.14, "Sn 5s": 0.007, "Sn 5p": 0.003, "Cl 3p": 0.15}}, "structure": {"cell": {"a": 6, "b": 6.25, "c": 8.299, "alpha": 93.66, "beta": 93.6, "gamma": 91.41}, "sites": [["Tl", "1a", 0, 0, 0], ["Ag", "2i", 0.4346, 0.4597, 0.7585], ["Sn", "1b", 0, 0, 0.5], ["Cl", "2i", 0.2038, 0.8076, 0.2897], ["Cl", "2i", 0.2534, 0.8623, 0.7119], ["Cl", "2i", 0.2482, 0.3163, 0.4864], ["Cl", "2i", 0.2979, 0.3314, 0.0271]], "relaxed_in": "r²SCAN+rVV10", "starting_structure": "a calculated one from the Alexandria database"}, "ground_state": {"method": "r²SCAN+rVV10", "program": "our DFT code", "energy_above_hull_meV_per_atom": 71, "magnetic_order": "none"}, "notes_on_the_results": {"notes": ["Part of Tl 6p lies far down, among the s bands, which pull its lower mark down to −15.8 eV, and can pull its centre too, which comes out at −6.98 eV, so neither is given as a value.", "Part of Sn 5p lies far down, among the s bands, which pull its lower mark down to −15.7 eV, and can pull its centre too, which comes out at −8.55 eV, so neither is given as a value.", "Within 1.5 eV of the Fermi level the density of states, per eV and atom and averaged over about 0.1 eV, is highest (1.13) at the lower end of that range. Unaveraged, it is under 0.002, as in a gap or a very light band, from about +0.43 to +1.43 eV.", "The remaining notes are on the crystal's structure and ground state.", "The crystal's strongest bonds, judged by their lengths, formed layers before its relaxation, and now form a three-dimensional network.", "The ground state's Fermi level lies about 0.4 eV below a gap of about 1.0 eV, with 1 hole between them for every 12 atoms.", "In our runs, under 1% of the halogen-rich crystals that began from a measured structure were metals without moments. So the real crystal may distort, split its valences or take moments, and have a gap, though HSE06 seldom opened one in such a metal's own structure."]}, "run_times": {"this_property": ["Our DFT code, r²SCAN+rVV10 single point with density of states (12 atoms, 180 k-points, 968-point k-mesh for the density of states): 2.5 min on 16 vCPUs (Intel Xeon)."]}}